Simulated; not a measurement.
{"film": "amorphous In–Ga oxide (In:Ga = 3:1)", "defect": "one added O", "series": "Added O atoms in amorphous In–Ga oxide (In:Ga = 3:1), from site to site", "method": "Plane-wave PAW DFT in our DFT code, at the one k-point (¼, ¼, ¼) and at the film's own fixed lattice. r²SCAN found the structures, with the middle of a smooth cutoff at 330 eV in the searches and then at 540 eV. HSE06, DD-PBE0 and HISS are single points at those structures, at 510 eV. DD-PBE0 has 1/ε∞ = 0.255 of exact exchange, by the film's calculated ε∞, and HISS is a double range-separated hybrid. An even number of electrons was relaxed without spin, and then tested for a lower magnetic state in r²SCAN, but in the hybrids only at a peroxide's saddles with a narrow gap. \"HSE06, relaxed\" is no single point, but has each structure converged again in HSE06. At each charge DFT relaxed starting structures about the site. Where a first round of those gave a form of the wanted sort, with an even number of electrons, a learned potential proposed more. The lowest form of that sort was taken, which needn't be the lowest in the cell. Where hops were searched, it then settled, step by step, into any lower minimum that it reaches with its charge kept, either over less than 0.2 eV or, if that minimum is no hop away, by a way no higher than its lowest hop. The film wasn't annealed about it. At −2 the added O is an oxide ion like the rest, and is taken to be the one that is left over when all O are matched to the perfect film's sites by the least movement. At 0 two O are bonded, as a peroxide. The first starts lay within about 3.5 Å of the chosen O, and were followed wherever they relaxed to. The charge −1, which has one hole within 4.2 Å of the added O, was searched from their forms. A single hole counts as trapped if two atoms have at least 0.45 of its spin in r²SCAN, by Hirshfeld's moments. r²SCAN tends to spread a hole, and to distort the film too little about it. It may find none where a hybrid would, and the hybrids' single points may bind one too weakly. That, or a missed form, would make the correlation energy U too low. So a hole was also relaxed in HSE06 directly, with the metals pushed back from one O near the defect, and the spin set there. It began from r²SCAN's lowest minimum, or from the form with no hole, and r²SCAN's starts may include its result. In \"HSE06, relaxed\", levels and comparisons between sites take the lower of the two forms, unless that hole went over 4.2 Å away. Where it's over 0.1 eV the lower, those comparisons leave out the other methods' values that involve this charge, as a film's means always do. They leave out those values in every method where HSE06's hole didn't stay at the defect, and r²SCAN's lies over 0.2 eV above one that spread or went elsewhere. A formation energy has the Fermi level at the same method's conduction edge, counts O from ½O₂ at rest, and has Kumagai and Oba's correction for a charge's images. A level (q/q′) is the Fermi level at which those charges' lowest forms tie. Unless they say otherwise, levels are counted from the same method's conduction edge in the perfect cell, with its atoms at rest, so a positive one is in the band. The valence edge is that cell's highest filled level, and a level under it means that the holes would rather be in the band. Two charges' forms may lie at different places, and what is calculated from both then includes the energy of that move. The edges are from a 2×2×2 mesh through Γ. Electrons that spread over more than a quarter of the atoms are the band's, and give no value. Atoms' charges and spins, lengths and harmonic wavenumbers are r²SCAN's, the last with all but the defect's own atoms held. A free energy adds the ideal gases, those atoms' modes and an O₂'s spin states, less the chosen O's three modes for each O of the film that those atoms include or replace, and no other change in the film's vibrations or edges. To see whether the glass itself had relaxed, each of r²SCAN's forms was undone and relaxed, which can miss a gain. A form one hop away wasn't, and may include one. It's the end of a hop that was recorded, and others may end lower. In, Ga and Zn count as bonded to O, F or N within 2.65, 2.35 and 2.5 Å, and to Cl within 0.35 more. Two anions are bonded within 2.1 Å, or 2.3 with Cl. A metal's count of O leaves out an added O₂. Its bond to O is broken or made if it passes that length by 0.15 Å on both sides. Coordinates are in Å from the middle of the defect's anions, or from the O that has most of a lone hole, as are a form's distances to the chosen site and to other forms. The film's change leaves out any atom that is added or taken out, with its bonds.", "film's_making": "The film is modelled by 8 cubic, periodic and stoichiometric cells of 180 atoms, with no surface and no hydrogen of their own. A learned potential cooled each from a melt, at 10 K/ps from 1,900 to 700 K, at no pressure. r²SCAN relaxed the cells to zero pressure, though a cube keeps a shear stress of about 1 GPa, and aged them: it put a vacancy (neutral, and +2) or a proton at each O, or a hydride beside each metal atom, relaxed, undid that and relaxed again, and kept any form that was over 0.04 eV lower with no O–O or metal–metal bond. A wider search can still find lower ones. A sputtered or ALD film isn't made so, and its structure may differ.", "known_errors": "At 30 sites of ten such defects in three compositions, r²SCAN's search was repeated with up to twice the starts and other random shakes. Of their 55 forms, 51 kept their energy within 0.05 eV. The other four differed by 0.3 to 0.5 eV (20 to 35% of r²SCAN's mean gap), two each way, so a search can miss a lower form. In cells four times as large, relaxed again in r²SCAN at the lower cutoff and with no new search, 55 formation energies moved by 0.13 eV, and 39 levels by 0.12 (root mean squares; both about 9% of that gap). Those of charged added O, of two holes and of two trapped electrons moved by up to 0.5. At the same structures, 16 r²SCAN levels differed in VASP by 0.04 eV, and 47 formation energies by 0.08 (root mean squares; 3 and 6% of that gap). From each method's conduction edge, 27 two-electron levels of added O, and of N, F or Cl in an O's place, lay on average 0.60 eV higher in r²SCAN than in the RPA with G₀W₀'s edge, and 0.42 higher in HSE06 (20 and 14% of G₀W₀'s gap). DD-PBE0's and HISS's differed from the RPA's by 2 and 4% of it (root mean squares).", "lab_check": "No energy or level of this defect in an amorphous film was compared with a measurement, so those and their trends with composition are unchecked. We found no sound measured energy of a peroxide of In, Ga or Zn. In crystals, the enthalpies of making Li₂O₂, SrO₂ and BaO₂ from their metals' oxides and O₂ were compared with measured ones, at 298 K and with r²SCAN's harmonic modes. HSE06's were too high by 0.29 eV for each added O (a root mean square; 49% of their size), which misses our bar of 0.2 eV, DD-PBE0's by 49%, HISS's by 41% and r²SCAN's by 27%. HSE06's changes between metals were off by 17% of the measured changes, within our bar of 50%. HSE06's gap of amorphous InGaZnO₄ is 21% under measured ones, and DD-PBE0's and HISS's are 8 to 9% over.", "cell": {"atoms": "In54 Ga18 O108", "side_Å": 13.26, "film's_density_g/cm³": 6.51}, "site": "cell 4, site 170, an O that was chosen at random, apart from its cell's others", "cell's_gap_eV": {"r²SCAN": 1.29, "HSE06": 2.25, "DD-PBE0": 2.99, "HISS": 3.19, "HSE06, relaxed": 2.3}, "calculated_static_permittivity_in_the_correction": 15.0, "charges": [{"charge": "0", "starting_structures": "48", "it_is": "a peroxide ion", "bonds": ["O–O at 1.487 Å"], "its_anions": [{"atom": "O", "its_metals_(and_how_many_O_each_has)": "In at 2.12 Å (5 O), In at 2.24 Å (6 O)", "Bader_charge_e": -0.76}, {"atom": "O", "its_metals_(and_how_many_O_each_has)": "In at 2.20 Å (6 O), In at 2.28 Å (6 O)", "Bader_charge_e": -0.69}], "from_the_chosen_site_Å": 2.95, "film's_change": {"furthest_move": "In by 0.90 Å", "move_over_0.5_Å": "1 In and 3 O", "bonds_broken": "4 In–O", "bonds_made": "1 In–O"}, "atoms_within_3.5_Å_xyz": "O -0.65 -0.36 -0.02; O 0.65 0.36 0.02; In -1.18 0.23 1.94; In -0.41 -2.06 -1.46; In 2.33 -0.98 0.50; In 0.39 2.62 -0.15; O -0.55 2.30 1.69; O 1.14 -2.71 -0.07; O -0.34 2.16 -2.01; O 1.23 -1.40 2.34; O 0.60 -0.91 -2.83; O -2.15 -0.73 -2.30; O 2.99 0.92 1.03; O -3.03 0.79 1.12; In 0.03 -2.95 1.68; In -3.29 0.20 -0.87; O -1.72 -1.84 2.39", "its_own_atoms'_wavenumbers_cm⁻¹": [876, 501, 458, 253, 226, 180], "highest_filled_Kohn–Sham_level,_where_it's_over_the_valence_edge_and_lies_at_the_defect,_from_the_conduction_edge_eV": {"r²SCAN": -0.8, "HSE06": -1.88, "DD-PBE0": -2.63, "HISS": -2.92, "HSE06, relaxed": -1.83}, "formation_energy_eV": {"r²SCAN": 0.9, "HSE06": 0.99, "DD-PBE0": 0.98, "HISS": 0.85, "HSE06, relaxed": 0.96}, "to_add_for_a_free_energy_eV": {"against": "0.2 bar of O₂"}}, {"charge": "−1", "starting_structures": "8", "its_anions": [{"atom": "O", "its_metals_(and_how_many_O_each_has)": "Ga at 1.94 Å (5 O), In at 2.17 Å (6 O), In at 2.18 Å (6 O)", "Bader_charge_e": -1.08, "spin": 0.41}], "atoms_with_at_least_0.1_of_the_hole's_spin": [{"atom": "O", "its_metals_(and_how_many_O_each_has)": "Ga at 1.92 Å (5 O), In at 2.17 Å (6 O), In at 2.18 Å (6 O)", "Bader_charge_e": -1.01, "spin": 0.5, "is_the_defect's_own_atom": false}, {"atom": "O", "its_metals_(and_how_many_O_each_has)": "Ga at 1.94 Å (5 O), In at 2.17 Å (6 O), In at 2.18 Å (6 O)", "Bader_charge_e": -1.08, "spin": 0.41, "from_the_first_Å": 2.27, "is_the_defect's_own_atom": true}], "from_the_chosen_site_Å": 4.73, "film's_change": {"furthest_move": "O by 0.84 Å", "move_over_0.5_Å": "2 O and 2 In", "bonds_broken": "2 In–O", "bonds_made": "2 In–O"}, "atoms_within_3.5_Å_xyz": "O 0.00 0.00 0.00; Ga -1.51 -0.99 0.71; In 1.33 -0.25 1.69; In 1.39 -0.26 -1.65; O 0.09 -1.95 1.15; O -2.58 0.60 0.39; O -0.31 1.04 2.58; O 2.56 -1.21 0.03; O 0.08 1.08 -2.62; O 2.26 1.66 -0.59; In -1.50 2.30 1.33; O -2.36 -1.93 -0.65; O 0.73 -2.33 -2.03; In 0.49 2.81 -1.54; In 1.64 -3.08 0.15", "formation_energy_eV": {"r²SCAN": 0.69, "HSE06": 0.89, "DD-PBE0": 0.56, "HISS": 0.45, "HSE06, relaxed": 0.86}, "of_which_the_images'_correction_in_r²SCAN_eV": 0.08, "the_hole_as_it_relaxed_in_HSE06_directly,_with_that_method's_lengths_and_spins": {"its_anions": [{"atom": "O", "its_metals_(and_how_many_O_each_has)": "Ga at 1.94 Å (5 O), In at 2.15 Å (6 O), In at 2.17 Å (6 O)", "spin": 0.43}], "atoms_with_at_least_0.1_of_the_hole's_spin": [{"atom": "O", "its_metals_(and_how_many_O_each_has)": "Ga at 1.92 Å (5 O), In at 2.17 Å (6 O), In at 2.17 Å (6 O)", "spin": 0.52, "is_the_defect's_own_atom": false}, {"atom": "O", "its_metals_(and_how_many_O_each_has)": "Ga at 1.94 Å (5 O), In at 2.15 Å (6 O), In at 2.17 Å (6 O)", "spin": 0.43, "from_the_first_Å": 2.22, "is_the_defect's_own_atom": true}], "from_the_chosen_site_Å": 4.73, "from_the_other_charges'_forms_Å": {"0": 6.9, "−2": 0.4}, "film's_change": {"furthest_move": "O by 0.83 Å", "move_over_0.5_Å": "2 O and 2 In", "bonds_broken": "3 In–O", "bonds_made": "2 In–O"}, "formation_energy_eV": {"HSE06, relaxed": 0.86}}}, {"charge": "−2", "starting_structures": "39", "it_is": "an oxide ion", "its_anions": [{"atom": "O", "its_metals_(and_how_many_O_each_has)": "Ga at 1.97 Å (5 O), In at 2.18 Å (6 O), In at 2.21 Å (6 O), In at 2.63 Å (6 O)", "Bader_charge_e": -1.31}], "from_the_chosen_site_Å": 4.5, "film's_change": {"furthest_move": "O by 0.96 Å", "move_over_0.5_Å": "2 O and 2 In", "bonds_broken": "2 In–O", "bonds_made": "2 In–O"}, "atoms_within_3.5_Å_xyz": "O 0.00 0.00 0.00; Ga -1.32 -1.30 0.69; In 1.39 -0.54 -1.59; In 1.32 -0.56 1.68; In -1.37 1.87 1.24; O 0.15 -2.28 1.30; O -2.59 0.23 0.42; O -0.26 0.73 2.64; O 2.36 1.36 -0.58; O 0.22 0.80 -2.73; In 0.55 2.44 -1.50; O 2.58 -1.53 0.01; O -2.23 -2.25 -0.65; O -0.26 3.22 0.21; O 0.75 -2.61 -2.02", "its_own_atoms'_wavenumbers_cm⁻¹": [498, 411, 345], "highest_filled_Kohn–Sham_level,_where_it's_over_the_valence_edge_and_lies_at_the_defect,_from_the_conduction_edge_eV": {"r²SCAN": -0.78, "HSE06": -1.74, "DD-PBE0": -2.48, "HISS": -2.68, "HSE06, relaxed": -1.79}, "formation_energy_eV": {"r²SCAN": 0.14, "HSE06": 0.03, "DD-PBE0": -0.63, "HISS": -0.94, "HSE06, relaxed": -0.04}, "of_which_the_images'_correction_in_r²SCAN_eV": 0.36, "to_add_for_a_free_energy_eV": {"against": "0.2 bar of O₂", "100 °C": 0.38}}], "between_the_charges'_forms_in_r²SCAN_Å": {"0 and −1": 6.9, "0 and −2": 6.7, "−1 and −2": 0.3}, "levels_from_the_conduction_edge_eV": {"(0/−2)": {"r²SCAN": -0.38, "HSE06": -0.48, "DD-PBE0": -0.8, "HISS": -0.89, "HSE06, relaxed": -0.5}, "(0/−1)": {"r²SCAN": -0.22, "HSE06": -0.1, "DD-PBE0": -0.42, "HISS": -0.4, "HSE06, relaxed": -0.1}, "(−1/−2)": {"r²SCAN": -0.55, "HSE06": -0.86, "DD-PBE0": -1.19, "HISS": -1.39, "HSE06, relaxed": -0.9}}, "those_levels_over_the_valence_edge_eV": {"(0/−2)": {"r²SCAN": 0.91, "HSE06": 1.77, "DD-PBE0": 2.19, "HISS": 2.29, "HSE06, relaxed": 1.8}, "(0/−1)": {"r²SCAN": 1.08, "HSE06": 2.15, "DD-PBE0": 2.57, "HISS": 2.79, "HSE06, relaxed": 2.2}, "(−1/−2)": {"r²SCAN": 0.74, "HSE06": 1.39, "DD-PBE0": 1.8, "HISS": 1.79, "HSE06, relaxed": 1.39}}, "correlation_energy_U,_the_second_electron's_level_less_the_first's_eV": {"r²SCAN": -0.34, "HSE06": -0.76, "DD-PBE0": -0.77, "HISS": -1.0, "HSE06, relaxed": -0.8}, "stablest_of_these_charges_at_the_conduction_edge,_before_any_hop": {"r²SCAN": "−2", "HSE06": "−2", "DD-PBE0": "−2", "HISS": "−2", "HSE06, relaxed": "−2"}, "those_methods_agree_on_it": true, "note_on_the_runs": "A run of rough relaxations has up to four, with the time of all and the steps of the longest.", "run_times": ["rough r²SCAN relaxations of a search, in our DFT code, 35 runs (180 to 181 atoms): 170 to 2,124 s each on 4 vCPUs (AMD EPYC, Intel Xeon).", "relaxations with a learned potential, and not DFT, 2 runs (181 atoms): 9 s each on one shared H100.", "r²SCAN relaxation and single point, in our DFT code, 3 runs (181 atoms): 344 to 649 s each on 8 vCPUs (AMD EPYC 9755).", "single points in HSE06, DD-PBE0, HISS, with the search for lower states, in our DFT code, 3 runs (181 atoms): 69 to 153 s each on one H100.", "HSE06 relaxation and single point, in our DFT code, 4 runs (181 atoms): 24 to 67 s each on one H100.", "r²SCAN force constants by finite differences, in our DFT code, 3 runs (180 to 181 atoms): 318 to 562 s each on 8 vCPUs (AMD EPYC, AMD EPYC 9755).", "the molecule O₂ in each method, in our DFT code (2 atoms): 43 s on one H200.", "rough r²SCAN relaxations of a search, in our DFT code (180 atoms): 8 s on one H200.", "r²SCAN relaxation and single point, in our DFT code (180 atoms): 12 s on one H200.", "single points in HSE06, DD-PBE0, HISS, with the search for lower states, in our DFT code (180 atoms): 41 s on one H200.", "HSE06 relaxation and single point, in our DFT code (180 atoms): 24 s on one H200.", "single points in r²SCAN, HSE06, DD-PBE0, HISS, with the search for lower states, in our DFT code (180 atoms): 150 s on one H200.", "single points in HSE06, with the search for lower states, in our DFT code (180 atoms): 41 s on one H200."]}